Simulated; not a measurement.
{"formula": "NaSmP2S6", "space_group": "P2_1/c", "property": "relaxed structure and ground state", "method": {"name": "PBE0", "program": "our DFT code", "in_general": "The crystal is relaxed with density functional theory in our DFT code, a plane-wave PAW code, using PBE0, a hybrid functional with a quarter of exact exchange, with spin. DFT starts from a learned potential's guess (PET-MAD or PET-OMat) where that lies near the starting structure, and from the starting structure too where the guess goes far. A few collinear magnetic orders are tried wherever a moment survives, and the relaxation keeps the starting symmetry unless such an order lowers it. All this is at 0 K, for perfectly ordered crystals, without zero-point energy, spin–orbit coupling, a Hubbard U or long-range dispersion forces. Here r²SCAN relaxes each crystal first and searches its magnetic orders. PBE0 then relaxes it again on a coarser k-mesh, and its energy is corrected to the usual mesh by the change that r²SCAN shows between the two. In HSE06, where we tested it, that leaves an error of about 2 meV per atom in an insulator, and up to 20 in a metal. Where both functionals give a crystal no moments and a gap of over 0.15 eV, and r²SCAN shows that the coarser mesh displaces its structure, that is corrected in the same way.", "caveats": ["Sm's empty 4f level may really lie below the conduction band, and narrow the gap.", "Here k is in the reciprocal axes of the conventional cell. PBE0 is meant for wide gaps. In our tests, those that it put under 5 eV were 0.5 eV too wide on average, though ZnO's and AgCl's were a little too narrow.", "Holding 4f in the core can leave false steps in formation energy against La and Lu, which keep it in the valence. We haven't measured them in PBE0. A frozen 4f shell overstates the lanthanides' contraction. In our r²SCAN tests against measured cells, insulators' volumes were typically 2% too large with Pr or Nd and 1 to 2% too small with Dy to Tm, against 0.5% too large with Y, La or Lu.", "Our PAW files hold the 4f electrons of Sm in the core, as those of a trivalent ion, so its 4f moments and levels are left out unless a method treats that shell by name."]}, "notes": ["Sm is calculated as trivalent, with its 4f electrons held in the core, so their moment and levels are left out. Its PAW file is pslibrary's, regenerated by Quantum ESPRESSO 7.5's atomic code with an added f projector that was set by agreement with VASP."], "structure": {"cell": {"a": 11.901, "b": 7.373, "c": 11.131, "beta": 112.54}, "sites": [["Na", "4e", 0.145, 0.1098, 0.3684], ["Sm", "4e", 0.3477, 0.6097, 0.5862], ["P", "4e", 0.1976, 0.615, 0.2414], ["P", "4e", 0.3267, 0.1013, 0.7453], ["S", "4e", 0.096, 0.5072, 0.3298], ["S", "4e", 0.1257, 0.6991, 0.0562], ["S", "4e", 0.2221, 0.2065, 0.1262], ["S", "4e", 0.3082, 0.6868, 0.8495], ["S", "4e", 0.4086, 0.1849, 0.9323], ["S", "4e", 0.4499, 0.5224, 0.1864]], "relaxed_in": "PBE0", "starting_structure": "a measured one from the Crystallography Open Database", "before_relaxation": {"space_group": "P2_1/c", "cell": {"a": 11.579, "b": 7.299, "c": 11.072, "beta": 111.3}, "sites": [["Na", "4e", 0.1397, 0.109, 0.3791], ["Sm", "4e", 0.3461, 0.6099, 0.5906], ["P", "4e", 0.1927, 0.6145, 0.2493], ["P", "4e", 0.3232, 0.1036, 0.7495], ["S", "4e", 0.0879, 0.5068, 0.3385], ["S", "4e", 0.1191, 0.7004, 0.0651], ["S", "4e", 0.216, 0.2029, 0.1333], ["S", "4e", 0.307, 0.6853, 0.8547], ["S", "4e", 0.407, 0.1877, 0.9356], ["S", "4e", 0.4491, 0.5197, 0.1857]]}}, "values": {"volume_Å3_per_atom": 22.55, "density_g_per_cm3": 3.15, "band_gap_eV": 4.57, "least_direct_gap_eV": 4.65, "magnetic_order_without_4f_moments": "none"}, "measured": ["Measured at an unlisted temperature: a = 11.579 Å, b = 7.299 Å, c = 11.072 Å and β = 111.30° (Goh et al., Journal of Solid State Chemistry 160, 195, 2001; COD 1526110). The relaxed volume is 3.5% larger. In the measured cell, the relaxed fractional coordinates put every atom within 0.16 Å of its measured place."], "notes_on_the_results": {"notes": ["Relaxed NaSmP₂S₆: space group P2_1/c, 40 atoms in the primitive cell, 22.55 Å³ per atom, 3.15 g/cm³", "Neighbours: Na has 7 S at 2.97 to 3.31 Å [1 more S at 3.69 Å]. Sm has 9 S at 2.89 to 3.34 Å. P1 and P2 have 3 S at 1.99 to 2.04 Å and 1 P at 2.20 Å. S1 has 1 P at 1.99 Å, 2 Na at 2.97 and 2.99 Å and 1 Sm at 3.34 Å. S2 has 1 P at 2.00 Å, 1 Sm at 2.90 Å and 1 Na at 3.16 Å. S3 has 1 P at 2.01 Å, 1 Sm at 2.89 Å and 2 Na at 2.98 and 3.24 Å. S4 and S5 have 1 P at 2.02 to 2.03 Å, 2 Sm at 2.91 to 3.19 Å and 1 Na at 2.98 to 3.31 Å. S6 has 1 P at 2.04 Å and 2 Sm at 2.91 and 3.01 Å. The shortest Sm–P distance is 3.56 Å and Na–P 3.66 Å.", "Formation energy: −1.059 eV per atom, from bcc Na (space group Im-3m), rhombohedral Sm (space group R-3m), black P (space group Cmce; measured enthalpies usually start from red P or else from white P, which lies higher) and orthorhombic S₈ (space group Fddd).", "Holding 4f in the core can leave false steps in formation energy against La and Lu, which keep it in the valence. We haven't measured them in PBE0. A frozen 4f shell overstates the lanthanides' contraction. In our r²SCAN tests against measured cells, insulators' volumes were typically 2% too large with Pr or Nd and 1 to 2% too small with Dy to Tm, against 0.5% too large with Y, La or Lu. Sm's empty 4f level may really lie below the conduction band, and narrow the gap.", "Magnetism: no moments. Sm's 4f moment is left out, since its 4f electrons are held in the core.", "r²SCAN had relaxed the crystal to 22.29 Å³ per atom.", "Band gap (PBE0): 4.57 eV, indirect, from a point near k = (0.31, 0.31, −0.4) to a point near k = (0.03, 0, −0.4). The least direct gap is 4.65 eV, at Γ. On this structure r²SCAN's gap is 3.21 eV, and its least direct gap is 3.29 eV. Here k is in the reciprocal axes of the conventional cell. PBE0 is meant for wide gaps. In our tests, those that it put under 5 eV were 0.5 eV too wide on average, though ZnO's and AgCl's were a little too narrow."]}, "run_times": {"this_calculation": ["The learned potential PET-OMat, first guess at the structure, which DFT may not use (40 atoms): 16 s on 4 vCPUs (AMD EPYC).", "Our DFT code, r²SCAN single point, 3 runs (40 atoms): from 12 s (12 k-points, spin-polarised) to 47 s (48 k-points) on 16 vCPUs, summing to 71 s.", "Our DFT code, r²SCAN single point (40 atoms, 9 k-points): 10 s on 4 vCPUs (AMD EPYC).", "Our DFT code, r²SCAN relaxation (40 atoms, 12 k-points, 9 steps): 21 s on 16 vCPUs (AMD EPYC).", "Our DFT code, PBE0 relaxation (40 atoms, 9 k-points, 10 steps): 23 min on 32 vCPUs (Intel Xeon).", "Our DFT code, r²SCAN single point with band energies, 3 runs (40 atoms, 12 k-points): from 29 s (bands at 26 k-points) to 1.8 min (bands at 50 k-points) on 16 vCPUs (Intel Xeon), summing to 3.2 min.", "Our DFT code, PBE0 single point with band energies (40 atoms, 9 k-points, bands at 6 k-points): 11 min on 32 vCPUs (Intel Xeon).", "Together these used 19 vCPU-hours."]}}